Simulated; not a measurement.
{"formula": "LaScRh", "space_group": "P4/nmm", "property": "Bader charges", "method": {"name": "r²SCAN, with Bader's analysis of the density", "program": "our DFT code", "known_error": "In our tests on over 100 crystals, our DFT code's and VASP's mean charges of an element differed by 0.01 e in the median, and by about 0.3 e at most, in perchlorates, where our DFT code's match a calculation with all the electrons."}, "notes": ["A Bader charge is not an oxidation state: in a salt it's usually smaller, and in an alloy it also counts how the atoms share the space.", "Our own script averages the atoms' charges, and gives any maximum of the density on a bond between two like atoms of a non-metal or metalloid to those atoms.", "Electrons between the atoms, as in an electride, count as an atom's unless the density has a maximum there."], "structure": {"origin_choice": 2, "cell": {"a": 4.696, "c": 6.509}, "sites": [["La", "2c", 0.25, 0.25, 0.3788], ["Sc", "2a", 0.75, 0.25, 0], ["Rh", "2c", 0.25, 0.25, 0.7779]], "relaxed_in": "r²SCAN", "starting_structure": "a calculated one from the Alexandria database"}, "values": {"mean_charges_e": {"La": 1.01, "Sc": 1.39, "Rh": -2.41}, "mean_basin_volumes_Å3": {"La": 25.8, "Sc": 12.4, "Rh": 33.5}}, "ground_state": {"method": "r²SCAN", "program": "our DFT code", "energy_above_hull_meV_per_atom": 53, "magnetic_order": "none"}, "run_times": {"this_property": ["Our DFT code, r²SCAN single point with Bader charges (6 atoms, 640 k-points): 25 s on 4 vCPUs (Intel Xeon)."]}}